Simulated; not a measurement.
{"formula": "Cs2AgBiBr6", "space_group": "Fm-3m", "property": "the gap in a hybrid whose share of exact exchange follows the crystal's screening", "method": {"name": "a dielectric-dependent hybrid, starting from the crystal as relaxed in r²SCAN+rVV10", "program": "dft", "run_in": "DD-r²SCANH with spin–orbit coupling", "in_general": "DD-r²SCANH is r²SCAN with a share 1/ε∞ of exact exchange at every range. Elements beyond Ni bring spin–orbit coupling, except beside some lanthanides. Zero-point motion, narrowing wide gaps by up to 1 eV, is omitted. Allowing for both, over 39 solids (Riemelmoser et al., 2026, Nat. Commun. 17, 8323) its mean error was 0.1 eV for gaps under 4.5 eV and 0.4 above. HSE06 rivals it only below 2 eV. The DFT code gives the permittivity and the levels, and our own scripts find the band edges among them.", "caveats": ["This hybrid has no fitted number, but its authors chose r²SCAN as its base by agreement with measured band gaps, and this crystal may have been among those compared."]}, "notes": ["That share is the inverse of the electronic permittivity, which by perturbation theory in r²SCAN is 4.60."], "structure": {"cell": {"a": 11.236}, "sites": [["Cs", "8c", 0.25, 0.25, 0.25], ["Ag", "4a", 0, 0, 0], ["Bi", "4b", 0.5, 0.5, 0.5], ["Br", "24e", 0.2472, 0, 0]], "relaxed_in": "r²SCAN+rVV10", "starting_structure": "a calculated one from the Materials Project"}, "values": {"band_gap_by_DD-r²SCANH_in_eV": 2.42, "excess_of_the_least_direct_gap_over_the_band_gap_by_DD-r²SCANH_in_eV": 0.59, "electronic_permittivity_by_r²SCAN": 4.6}, "notes_on_the_results": {"notes": ["The DFT code calculated the crystal as relaxed in r²SCAN+rVV10, with no atom moved, in the dielectric-dependent hybrid DD-r²SCANH, which here is r²SCAN with 21.7% exact exchange at every range.", "Band gap in DD-r²SCANH, with spin–orbit coupling: 2.42 eV, indirect, from X to L. The least direct gap is 3.01 eV, at X. Without the coupling the band gap is 2.78 eV."]}, "run_times": {"this_calculation": ["r²SCAN DFPT permittivity and Born charges with their ground state (10 atoms, 4×4×4 k-mesh, 4×4×4 k-mesh for the field's response in a reduced basis): 59 s on 16 vCPUs (Intel Xeon).", "r²SCAN-based global hybrid single point with band energies (10 atoms, 3×3×3 k-mesh, bands at 4 k-points): 41 s on 16 vCPUs (AMD EPYC).", "r²SCAN+SOC single point with band energies (10 atoms, 16 k-points, with a search for the band edges over many further k-points): 72 s on 16 vCPUs (Intel Xeon).", "r²SCAN-based global hybrid+SOC single point with band energies (10 atoms, 3×3×3 k-mesh, bands at 3 k-points): 2.7 min on 16 vCPUs (Intel Xeon).", "Together these used 89 vCPU-minutes."]}}